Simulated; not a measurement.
{"step": "SiHOC(CH3)(CHC(CH3)(O))* → SiOC(CH3)(CHC(CH3)(O))* + H*", "face": "CoSi₂(111)", "about": "Part of a network of reactions for the thermal atomic layer deposition of CoSi2 on itself. The slab was cut from the crystal at rev-vdW-DF2's lattice (a = 5.349 Å), and is 10.7 Å thick, with its lowest 50% of atoms held and Si outermost. In rev-vdW-DF2 it had the lowest surface energy of 18 endings of 9 low-index faces that aren't polar, each in its smallest cell, at chemical potentials midway between those of the film's equilibria with its two neighbouring solids. In rev-vdW-DF2's tests of this slab with Cl, CO and an adatom, a finer k-mesh than the energies' moved an energy of adsorption by up to 0.02 eV (1.6%), a wider cell (where the site was the same) by 0.01 eV (1.2%), and more held layers by 0.09 eV (7.5%), where the percentages are of those energies' mean size.", "method": "Plane-wave PAW DFT in our DFT code. rev-vdW-DF2 made the structures and vibrations, from starts that learned potentials proposed, and r²SCAN+rVV10, optB88-vdW and RPBE are single points on those structures. optB88-vdW is close kin to rev-vdW-DF2, so their agreement shows little, and RPBE has no dispersion, so it binds large fragments too weakly. A star marks what is adsorbed. Each fragment is alone in its cell on a clean face, where a film that grows is crowded and rough. Energies are electronic, with no zero-point energy unless they say so. The slab is Co36Si72, with its lowest 54 atoms held, in a cell of 1.12 nm² by 27.5 Å, with a dipole correction. Its k-mesh is 2×2 shifted for structures and 3×3 shifted for energies, which are extrapolated from a Gaussian smearing of 0.2 eV. Each energy had a search for lower electronic states. rev-vdW-DF2's also tested for a magnet, and the other methods have spin only where it found one. Wavenumbers are with the slab held still, so by the reduced mass the stretch of a bond to one of its atoms is too low, by up to about half where that atom is much the lighter. Reactants and products are each at their lowest found, and apart, from runs that aren't among those timed here. Atoms count as bonded within 1.22 times the sum of their covalent radii plus 0.1 Å, and hollows of different stacking aren't told apart.", "search": "The learned potential PET-MAD began 18 scans and 40 guesses with the bonds half made, and refined the lowest, which it also tried at 24 other places. Another learned potential climbed from 32 copies of the lowest tops. DFT tried 3 of the lowest paths, and a lower one may exist. Moves between sites and conformers are taken to be faster than the step. One calculator jumped between all these structures, which is the likely cause of any warning on its trajectory's energy.", "known_errors": ["Against 15 barriers of small molecules on Ru, Rh, Ir and NiAl, derived from measurements (three are those of functionals that match molecular beams, one of them RPBE), the mean absolute error was 0.41 eV (46% of the mean size) in rev-vdW-DF2, 0.50 (55%) in r²SCAN+rVV10, 0.35 (39%) in optB88-vdW and 0.16 (18%) in RPBE. On average rev-vdW-DF2 put the 7 from the gas 0.56 eV (77%) too low, the 5 splittings on the surface 0.29 eV (31%) too low and the 3 recombinations 0.28 eV (22%) too high. In rev-vdW-DF2, 29 differences between them of over 0.2 eV (0.87 on average) were 58% off, and 86% had the right sign. So rev-vdW-DF2 missed our pass mark (0.2 eV and 25%, with differences under 50% off and 85% right in sign). RPBE met it. Trends between faces are barely tested. No measured case had a halogen, a precursor or a large ligand, or was on Mo or a silicide.", "A random 162 steps were searched again on PET-MAD alone, about three times as hard and from another seed. In rev-vdW-DF2 its top was over 0.1 eV lower (about 14% of a typical barrier) in 24, and that much higher in 11. Only 10 of the lower ones were converged saddles that lead to the products, and those were at most 0.5 eV lower.", "As a test of the program alone, VASP made r²SCAN+rVV10 single points on the same structures for 1099 steps of smaller fragments without spin. Its barriers differed from our DFT code's by a mean 0.004 eV (0.6% of their mean size), and by at most 0.03."], "outcome": "The top is a saddle that was converged on DFT's forces, with a negative curvature along its mode. DFT relaxations from its two sides gave the structures before and after it. Those could stop at 0.05 eV/Å, so either may be a shelf and no true minimum.", "top_above_the_reactants_eV": {"rev-vdW-DF2": 1.04, "r²SCAN+rVV10": 1.12, "optB88-vdW": 1.06, "RPBE": 1.1, "range": "0.08 eV, 7% of their mean size (0.08 eV without RPBE)"}, "reaction_energy_eV": {"rev-vdW-DF2": 0.27, "r²SCAN+rVV10": 0.17, "optB88-vdW": 0.33, "RPBE": -0.45, "range": "0.78 eV, 256% of their mean size (0.16 eV without RPBE)", "signs": "differ, but only by RPBE's"}, "rates": {"about": "By transition-state theory, at kT/h over the highest in free energy of the top and the two sides, with no tunnelling, diffusion or count of equivalent paths. Where two fragments meet, a constant is per site, and is to be multiplied by both coverages. The adsorbate's atoms vibrate harmonically on a rigid slab, with imaginary modes and those under 50 cm⁻¹ raised to that, which understates the entropy of what is loosely bound.", "°C": [200, 300, 400], "forward": {"rev-vdW-DF2_zero_point_change_to_the_top_eV": -0.08, "rev-vdW-DF2_prefactor_over_the_top_at_300_°C_per_s": "1.5e+13", "log10_rate_constant_per_s": {"rev-vdW-DF2": [2.9, 4.7, 6.0], "r²SCAN+rVV10": [2.0, 4.0, 5.5], "optB88-vdW": [2.7, 4.6, 5.9], "RPBE": [2.3, 4.3, 5.6], "range": [0.9, 0.7, 0.5], "range_without_RPBE": [0.9, 0.7, 0.5]}}, "backward": {"rev-vdW-DF2_zero_point_change_to_the_top_eV": -0.05, "rev-vdW-DF2_prefactor_over_the_top_at_300_°C_per_s": "4.2e+11", "log10_rate_constant_per_s": {"rev-vdW-DF2": [3.9, 5.3, 6.2], "r²SCAN+rVV10": [2.0, 3.7, 4.9], "optB88-vdW": [4.4, 5.6, 6.6], "RPBE": [-4.4, -1.6, 0.4], "range": [8.8, 7.2, 6.2], "range_without_RPBE": [2.4, 1.9, 1.7]}}}, "in_rev-vdW-DF2": {"apart": {"SiHOC(CH3)(CHC(CH3)(O))*": "O to 1 Si; C to 1 Co; C to 1 Si; Si to 1 Co and 2 Si", "SiOC(CH3)(CHC(CH3)(O))*": "O to 1 Si; Si to 3 Co and 4 Si", "H*": "H to 1 Co and 1 Si"}, "along_the_path": {"before": {"eV_against_the_top_on_the_structures_mesh": -1.05, "parting_Si15–H16_Å": 1.49, "bonded": "O to 1 Si; C to 1 Co; C to 1 Si; Si to 1 Co and 2 Si"}, "top": {"eV_against_the_top_on_the_structures_mesh": 0.0, "parting_Si15–H16_Å": 2.58, "bonded": "O to 1 Si; C to 1 Co; C to 1 Si; Si to 1 Co and 2 Si; H to 1 Si"}, "after": {"eV_against_the_top_on_the_structures_mesh": -0.54, "parting_Si15–H16_Å": 3.05, "bonded": "C to 1 Si (×2); O to 1 Si; C to 1 Co; Si to 1 Co and 2 Si; H to 1 Co and 1 Si"}}, "at_the_top": {"bonds_to_the_slab_Å": {"O6–Si(s)": [1.73], "C7–Co(s)": [2.27], "C9–Si(s)": [1.94], "Si15–Co(s)": [2.22], "Si15–Si(s)": [2.42, 2.7], "H16–Si(s)": [1.55]}, "own_bonds_Å": {"C1–C5": 1.49, "C5–O6": 1.38, "C5–C7": 1.4, "C7–C9": 1.52, "C9–C10": 1.51, "C9–O14": 1.46, "O14–Si15": 1.67}, "bader_charge_e": -1.68, "bader_charges_e": {"C1": 0.02, "C5": 0.48, "O6": -1.31, "C7": -0.12, "C9": -0.1, "C10": 0.04, "O14": -1.3, "Si15": 0.99}, "work_function_eV": {"clean": 5.15, "with_it": 4.61}, "d_band_centre_of_the_bonded_atoms_when_clean_eV": -1.26, "largest_move_of_a_slab_atom_Å": 0.28, "wavenumbers_cm-1": "429i 86 107 120 150 187 196 216 227 230 250 262 292 340 366 404 437 447 516 585 635 739 807 846 871 913 978 1004 1030 1069 1129 1169 1297 1344 1351 1388 1402 1416 1428 1467 1802 2903 2930 2959 3003 3013 3027 3031", "structure_Å": "C1 0.00 0.00 2.54; H2 0.95 0.19 2.01; H3 -0.56 0.94 2.64; H4 0.27 -0.36 3.55; C5 -0.78 -1.10 1.90; O6 -0.05 -2.26 1.75; C7 -2.17 -1.02 1.78; H8 -2.56 -0.03 2.06; C9 -3.25 -2.08 1.92; C10 -2.89 -3.27 2.77; H11 -1.99 -3.77 2.37; H12 -3.72 -3.99 2.77; H13 -2.68 -2.95 3.80; O14 -4.41 -1.42 2.51; Si15 -5.59 -0.79 1.51; H16 -7.97 -1.80 1.38; Si(s) 0.28 -2.29 0.05; Co(s) -1.62 -0.99 -0.42; Si(s) -3.56 -2.31 0.02; Co(s) -5.41 -1.18 -0.67; Si(s) -5.43 1.15 0.07; Si(s) -7.34 -2.24 0.04"}}, "run_times": ["a search for a fragment's poses with the learned potential PET-MAD (124 atoms): 1,597 s on 16 vCPUs (AMD EPYC).", "a search for a step's saddles with the learned potential PET-MAD (124 atoms): 2,020 s on 16 vCPUs (AMD EPYC).", "rev-vdW-DF2 search for a saddle and its ends in our DFT code, with the learned potential PET-MAD choosing the steps, 2 runs (124 atoms): 720 to 1,100 s each on 16 vCPUs (AMD EPYC).", "rev-vdW-DF2 relaxation of a slab in our DFT code (108 atoms): 32 s on 16 vCPUs (AMD EPYC).", "rev-vdW-DF2 single point on a slab in our DFT code, with a search for lower electronic states, 3 runs (108 to 124 atoms): 19 to 402 s each on 16 vCPUs (AMD EPYC).", "r²SCAN+rVV10 single point on a slab in our DFT code, with a search for lower electronic states, 2 runs (108 to 124 atoms): 115 to 288 s each on 16 vCPUs (AMD EPYC).", "optB88-vdW single point on a slab in our DFT code, with a search for lower electronic states, 2 runs (108 to 124 atoms): 45 to 77 s each on 16 vCPUs (AMD EPYC).", "RPBE single point on a slab in our DFT code, with a search for lower electronic states, 2 runs (108 to 124 atoms): 34 to 66 s each on 16 vCPUs (AMD EPYC).", "searches for saddles and their ends with a learned potential, and not DFT (124 atoms): 13 s on one shared H100.", "rev-vdW-DF2 force constants of an adsorbate by finite differences in our DFT code, 3 runs (124 atoms): 654 to 1,052 s each on 16 vCPUs (AMD EPYC)."]}